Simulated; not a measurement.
{"step": "SiCl3I* → SiCl2I* + Cl*", "face": "NiSi(111)", "about": "Part of a network of reactions for the thermal atomic layer deposition of NiSi on itself. The slab was cut from the crystal at rev-vdW-DF2's lattice (a = 5.156, b = 3.364, c = 5.600 Å), and is 8.2 Å thick, with its lowest 57% of atoms held and Ni and Si outermost. In rev-vdW-DF2 it had the lowest surface energy, by only 1 to 3%, of 39 endings of 9 low-index faces that aren't polar, each in its smallest cell, at chemical potentials midway between those of the film's equilibria with its two neighbouring solids. In rev-vdW-DF2's tests of this slab with Cl, CO and an adatom, a finer k-mesh than the energies' moved an energy of adsorption by up to 0.01 eV (0.8%), a wider cell (where the site was the same) by 0.009 eV (0.7%), and more held layers by 0.03 eV (2.3%), where the percentages are of those energies' mean size.", "method": "Plane-wave PAW DFT in our DFT code. rev-vdW-DF2 made the structures and vibrations, from starts that learned potentials proposed, and r²SCAN+rVV10, optB88-vdW and RPBE are single points on those structures. optB88-vdW is close kin to rev-vdW-DF2, so their agreement shows little, and RPBE has no dispersion, so it binds large fragments too weakly. A star marks what is adsorbed. Each fragment is alone in its cell on a clean face, where a film that grows is crowded and rough. Energies are electronic, with no zero-point energy unless they say so. The slab is Ni42Si48, with its lowest 51 atoms held, in a cell of 1.16 nm² by 27.5 Å, with a dipole correction. Its k-mesh is 2×2 shifted for structures and 3×3 shifted for energies, which are extrapolated from a Gaussian smearing of 0.2 eV. Each energy had a search for lower electronic states. rev-vdW-DF2's also tested for a magnet, and the other methods have spin only where it found one. Wavenumbers are with the slab held still, so by the reduced mass the stretch of a bond to one of its atoms is too low, by up to about half where that atom is much the lighter. Reactants and products are each at their lowest found, and apart, from runs that aren't among those timed here. For a metal complex that any cycle doses, a whole silane, H2, O2, O3 and N2O, that is only among the forms in which it lands from the gas. Free molecules and solids were relaxed in rev-vdW-DF2 too, in cells and meshes of their own, and each method has one cutoff for them and the slab. Atoms count as bonded within 1.22 times the sum of their covalent radii plus 0.1 Å, and hollows of different stacking aren't told apart.", "search": "The learned potential PET-MAD began 18 scans and 40 guesses with the bonds half made, and refined the lowest, which it also tried at 24 other places. Another learned potential climbed from 32 copies of the lowest tops. DFT tried 3 of the lowest paths, and a lower one may exist. Moves between sites and conformers are taken to be faster than the step. One calculator jumped between all these structures, which is the likely cause of any warning on its trajectory's energy.", "known_errors": ["Against 15 barriers of small molecules on Ru, Rh, Ir and NiAl, derived from measurements (three are those of functionals that match molecular beams, one of them RPBE), the mean absolute error was 0.41 eV (46% of the mean size) in rev-vdW-DF2, 0.50 (55%) in r²SCAN+rVV10, 0.35 (39%) in optB88-vdW and 0.16 (18%) in RPBE. On average rev-vdW-DF2 put the 7 from the gas 0.56 eV (77%) too low, the 5 splittings on the surface 0.29 eV (31%) too low and the 3 recombinations 0.28 eV (22%) too high. In rev-vdW-DF2, 29 differences between them of over 0.2 eV (0.87 on average) were 58% off, and 86% had the right sign. So rev-vdW-DF2 missed our pass mark (0.2 eV and 25%, with differences under 50% off and 85% right in sign). RPBE met it. Trends between faces are barely tested. No measured case had a halogen, a precursor or a large ligand, or was on Mo or a silicide.", "A random 162 steps were searched again on PET-MAD alone, about three times as hard and from another seed. In rev-vdW-DF2 its top was over 0.1 eV lower (about 14% of a typical barrier) in 24, and that much higher in 11. Only 10 of the lower ones were converged saddles that lead to the products, and those were at most 0.5 eV lower.", "As a test of the program alone, VASP made r²SCAN+rVV10 single points on the same structures for 1099 steps of smaller fragments without spin. Its barriers differed from our DFT code's by a mean 0.004 eV (0.6% of their mean size), and by at most 0.03."], "outcome": "The top is a saddle that was converged on DFT's forces, with a negative curvature along its mode. DFT relaxations from its two sides gave the structures before and after it. Those could stop at 0.05 eV/Å, so either may be a shelf and no true minimum.", "top_above_the_reactants_eV": {"r²SCAN+rVV10": 0.88, "optB88-vdW": 0.7, "RPBE": 0.94}, "top_above_the_free_molecule_eV": {"r²SCAN+rVV10": 0.27, "optB88-vdW": 0.03, "RPBE": 1.17, "signs": "too near zero to tell"}, "reaction_energy_eV": {"rev-vdW-DF2": -1.64, "r²SCAN+rVV10": -1.77, "optB88-vdW": -1.57, "RPBE": -1.3, "range": "0.47 eV, 30% of their mean size (0.20 eV without RPBE)", "signs": "agree"}, "rates": {"about": "By transition-state theory, at kT/h over the highest in free energy of the top and the two sides, with no tunnelling, diffusion or count of equivalent paths. Where two fragments meet, a constant is per site, and is to be multiplied by both coverages. The adsorbate's atoms vibrate harmonically on a rigid slab, with imaginary modes and those under 50 cm⁻¹ raised to that, which understates the entropy of what is loosely bound.", "°C": [200, 300, 400], "forward": {"rev-vdW-DF2_zero_point_change_to_the_top_eV": -0.05, "rev-vdW-DF2_prefactor_over_the_top_at_300_°C_per_s": "1.5e+13", "log10_rate_constant_per_s": {"rev-vdW-DF2": [6.4, 7.7, 8.5], "r²SCAN+rVV10": [4.2, 5.8, 7.0], "optB88-vdW": [6.2, 7.5, 8.4], "RPBE": [3.6, 5.3, 6.5], "range": [2.8, 2.4, 2.0], "range_without_RPBE": [2.2, 1.9, 1.5]}}, "backward": {"rev-vdW-DF2_zero_point_change_to_the_top_eV": -0.03, "rev-vdW-DF2_prefactor_over_the_top_at_300_°C_per_s": "1.7e+13", "log10_rate_constant_per_s": {"rev-vdW-DF2": [-11.1, -6.8, -3.8], "r²SCAN+rVV10": [-14.8, -9.9, -6.4], "optB88-vdW": [-10.7, -6.5, -3.5], "RPBE": [-10.3, -6.2, -3.3], "range": [4.5, 3.7, 3.1], "range_without_RPBE": [4.1, 3.4, 2.9]}}, "from_the_gas": {"about": "Of an ideal gas that is trapped at every collision, and then either leaves or takes this step, on 15 sites a nm².", "collisions_per_site_and_s_at_10_Pa": [5000.0, 4500.0, 4200.0], "log10_chance_per_collision": {"rev-vdW-DF2": [-4.8, -4.4, -4.1], "r²SCAN+rVV10": [-6.6, -5.9, -5.4], "optB88-vdW": [-4.0, -3.8, -3.6], "RPBE": [-16.1, -13.8, -12.1], "range": [12.1, 10.0, 8.5], "range_without_RPBE": [2.6, 2.1, 1.8]}}}, "in_rev-vdW-DF2": {"apart": {"SiCl3I*": "no bond to the slab", "Cl*": "Cl to 1 Si", "SiCl2I*": "Si to 1 Ni; I to 1 Si"}, "along_the_path": {"before": {"eV_against_the_top_on_the_structures_mesh": -0.56, "parting_Si2–Cl4_Å": 2.05, "bonded": "no bond to the slab"}, "top": {"eV_against_the_top_on_the_structures_mesh": 0.0, "parting_Si2–Cl4_Å": 2.47, "bonded": "Cl to 1 Si; I to 1 Ni"}, "after": {"eV_against_the_top_on_the_structures_mesh": -2.23, "parting_Si2–Cl4_Å": 4.53, "bonded": "Si to 1 Ni; Cl to 1 Si; I to 1 Si"}}, "at_the_top": {"bonds_to_the_slab_Å": {"Cl4–Si(s)": [2.32], "I5–Ni(s)": [2.71]}, "own_bonds_Å": {"Cl1–Si2": 2.09, "Si2–Cl3": 2.08, "Si2–Cl4": 2.47, "Si2–I5": 2.63}, "bader_charge_e": -0.53, "bader_charges_e": {"Cl1": -0.7, "Si2": 1.76, "Cl3": -0.72, "Cl4": -0.63, "I5": -0.24}, "work_function_eV": {"clean": 4.92, "with_it": 5.02}, "d_band_centre_of_the_bonded_atoms_when_clean_eV": -2.02, "largest_move_of_a_slab_atom_Å": 0.13, "wavenumbers_cm-1": "149i 22 26 30 41 52 68 86 100 117 147 187 263 456 505", "structure_Å": "Cl1 0.00 0.00 5.64; Si2 0.04 -0.02 3.55; Cl3 0.33 1.96 2.94; Cl4 1.66 -1.23 2.13; I5 -2.32 -0.66 2.57; Si(s) 2.55 -1.39 0.00; Ni(s) -2.12 -0.44 -0.13"}}, "notes": ["SiCl3I* is taken as it lands from the gas, with no full bond from its Si to the slab. A form with one may be much lower, and may be the one in which it lands on another face.", "In RPBE the reactant lies above the free molecule at this structure, so that method's rates here mean little."], "run_times": ["a search for a fragment's poses with the learned potential PET-MAD (95 atoms): 809 s on 16 vCPUs (Intel Xeon).", "a search for a step's saddles with the learned potential PET-MAD (95 atoms): 1,502 s on 16 vCPUs (AMD EPYC).", "rev-vdW-DF2 search for a saddle and its ends in our DFT code, with the learned potential PET-MAD choosing the steps, 2 runs (95 atoms): 781 to 1,226 s each on 16 vCPUs (AMD EPYC).", "rev-vdW-DF2 relaxation of a slab in our DFT code (90 atoms): 40 s on 16 vCPUs (AMD EPYC).", "rev-vdW-DF2 single point on a slab in our DFT code, with a search for lower electronic states, 3 runs (90 to 95 atoms): 25 to 335 s each on 16 vCPUs (AMD EPYC).", "r²SCAN+rVV10 single point on a slab in our DFT code, with a search for lower electronic states, 2 runs (90 to 95 atoms): 171 to 188 s each on 16 vCPUs (AMD EPYC).", "optB88-vdW single point on a slab in our DFT code, with a search for lower electronic states, 2 runs (90 to 95 atoms): 38 to 82 s each on 16 vCPUs (AMD EPYC).", "RPBE single point on a slab in our DFT code, with a search for lower electronic states, 2 runs (90 to 95 atoms): 40 to 156 s each on 16 vCPUs (AMD EPYC, Intel Xeon).", "searches for saddles and their ends with a learned potential, and not DFT (95 atoms): 14 s on one shared H100.", "rev-vdW-DF2 force constants of an adsorbate by finite differences in our DFT code (95 atoms): 431 s on 16 vCPUs (AMD EPYC)."]}